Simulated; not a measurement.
{"formula": "Ge7Si25", "space_group": "P1", "property": "point defect", "of": {"defect": "Sn on Ge's site", "site": ["Ge", "1a", 0.9951, 0.9949, 0.2534]}, "method": {"name": "HSE06 supercell at one k-point, with the atoms held where r²SCAN left them after a search in PBEsol, and corrected for its size", "program": "VASP 6.6.1, with our DFT code for the band gap and the permittivities, and pydefect 0.10.1 for the correction", "known_error": "This sort of defect wasn't checked systematically, but donors' levels deeper than 0.1 eV were 0.3 eV from measured ones on average, and anion vacancies' 0.5 eV."}, "notes": ["VASP then ran HSE06 on one of the defect's structures and on the perfect cell, with the atoms held. Those are the states that were stable in r²SCAN or might become so, and the hybrid hasn't tested any other charge. The valence-band top is the perfect cell's highest level, moved by r²SCAN's step from its k-point to the true top, and the gap of 1.1 eV is HSE06's by our DFT code.", "An electron that might trap itself beside it wasn't sought. Only the nearest neighbours are listed, so longer bonds may be left out."], "structure": {"cell": {"a": 6.721, "b": 6.722, "c": 15.523, "alpha": 90, "beta": 90, "gamma": 70.53}, "sites": [["Ge", "1a", 0, 0, 0], ["Ge", "1a", 0.0003, 0.5004, 0.1248], ["Ge", "1a", 0.3725, 0.873, 0.7513], ["Ge", "1a", 0.3789, 0.8723, 0.2521], ["Ge", "1a", 0.8712, 0.3775, 0.2544], ["Ge", "1a", 0.8729, 0.3722, 0.751], ["Ge", "1a", 0.9951, 0.9949, 0.2534], ["Si", "1a", -0.0001, 0.4999, 0.3804], ["Si", "1a", -0.0005, 0.4994, 0.625], ["Si", "1a", -0.0003, 0.4998, 0.8767], ["Si", "1a", 0.3733, 0.3736, 0.3782], ["Si", "1a", 0.373, 0.3732, 0.6259], ["Si", "1a", 0.3732, 0.3735, 0.8771], ["Si", "1a", 0.3729, 0.8734, 0.5022], ["Si", "1a", 0.3786, 0.8727, 0.0012], ["Si", "1a", 0.3792, 0.3729, 0.1258], ["Si", "1a", 0.4953, 0.4953, 0.2525], ["Si", "1a", 0.4949, 0.4948, 0.7514], ["Si", "1a", 0.5003, 0.0002, 0.1249], ["Si", "1a", 0.4998, -0.0002, 0.3795], ["Si", "1a", 0.4995, -0.0004, 0.625], ["Si", "1a", 0.4999, -0.0003, 0.8775], ["Si", "1a", 0.5, 0.4998, 0.0009], ["Si", "1a", 0.4995, 0.4995, 0.5021], ["Si", "1a", 0.8705, 0.8768, 0.1257], ["Si", "1a", 0.8716, 0.3773, 0.9991], ["Si", "1a", 0.8722, 0.8719, 0.3808], ["Si", "1a", 0.8722, 0.8718, 0.8747], ["Si", "1a", 0.8733, 0.3726, 0.5026], ["Si", "1a", 0.8728, 0.8726, 0.6259], ["Si", "1a", 0.9948, 0.9947, 0.7506], ["Si", "1a", 0.9995, 0.9994, 0.503]], "relaxed_in": "r²SCAN", "starting_structure": "a calculated one from the Open Quantum Materials Database"}, "values": {"host_band_gap_eV": 1.06, "stable_charges": [0], "transition_levels": []}, "ground_state": {"method": "r²SCAN", "program": "our DFT code", "energy_above_hull_meV_per_atom": 6, "magnetic_order": "none"}, "notes_on_the_results": {"notes": ["Charges from +2 to −2 were calculated, in a supercell of 96 atoms whose images lie 11.0 Å apart. There, at one mean-value k-point, away from Γ, VASP relaxed 15 defect structures with PBEsol, and then, with r²SCAN, the best at each charge that the defect held. A relaxation stops, often at its first step in the second functional, once it is predicted to gain under 4 meV more in the first or 8 meV in the second, and that gain is counted. One that runs out of steps may have up to 50 meV left. The size correction (after Kumagai and Oba) uses a static permittivity of 12.3. Of three sites it is on the one that is lowest at a charge of 0, by 0.00 and 0.03 eV in PBEsol. Its other charges were started only there, and on another site its levels may differ. Of the seven sites that Ge has, only three were calculated.", "The defect is neutral at every Fermi level, with no level found in the gap. No positive state was found to be stable in the gap. No negative state was found to be stable in the gap.", "Counting from the valence-band top, the study from r²SCAN's energies, in the same gap, has no level in the gap.", "At a charge of 0, it has 2 Si at 2.54 Å and 2 Ge at 2.57 Å, where Ge had 2 Si at 2.39 Å and 2 Ge at 2.43 Å.", "The remaining notes are on the crystal's structure and ground state.", "At its size, the gap in r²SCAN is typically 20 to 40% too narrow, by our tests, and can be under half the real one."]}, "run_times": {"this_property": ["Our DFT code, r²SCAN single point (32 atoms, 18 k-points): 12 s on 16 vCPUs (AMD EPYC).", "Our DFT code, HSE06 single point with band energies (32 atoms, 18 k-points, bands at 4 k-points): 5.1 min on 32 vCPUs (AMD EPYC).", "Our DFT code, r²SCAN single point with band energies (32 atoms, 40 k-points, bands at 4 k-points): 24 s on 16 vCPUs (AMD EPYC).", "Our DFT code, r²SCAN DFPT Γ-point phonons, permittivity and Born charges with their ground state (32 atoms, 32 k-points, 147-point k-mesh for the density and further k-points of its own for the field's response): 22 min on 16 vCPUs (AMD EPYC).", "pydefect, finite-size charge corrections, 12 runs: 3 to 4 s each on 4 vCPUs (AMD EPYC), summing to 37 s.", "Its runs, timed or not, include those on the perfect crystal, and the semilocal search for the defect's structures."]}}